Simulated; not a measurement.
{"formula": "SrPbBr4", "space_group": "P2/m", "property": "spin–orbit splittings at the band edges", "method": {"name": "r²SCAN with spin–orbit coupling", "program": "dft", "known_error": "In our tests on 11 semiconductors with no atom heavier than tellurium, r²SCAN's split-off energies were typically 5% under the measured ones (in Carrier and Wei, arXiv:cond-mat/0403409), while its gaps are usually too narrow, and its spin splittings have had only one test against measurement (Sakano et al., arXiv:1205.3005)."}, "notes": ["The bands, and so the gap, were made self-consistent with spin–orbit coupling, with no atom moved.", "The crystal has an inversion, which with time reversal keeps every level twofold, so no band's spins are split.", "Coordinates of k are in the reciprocal axes of the conventional cell.", "The remaining notes are on the crystal's structure and ground state.", "Without spin–orbit coupling, the gap in r²SCAN+rVV10 of a halide of Tl or Pb is typically about 10% too narrow.", "With spin–orbit coupling a gap in r²SCAN+rVV10 is usually too narrow, so it needn't be nearer the real one than the gap without."], "values": {"r²SCAN_gap_without_the_coupling_eV": 3.6, "r²SCAN_gap_with_the_coupling_eV": 3.05, "valence_top_at": "zone-boundary point k = (0.5, 0.5, 0)", "conduction_bottom_at": "near k = (0.29, 0, 0.08)", "valence_spin_splitting_meV": 0, "valence_spin_splitting_coefficient_α_eV_Å": 0, "conduction_spin_splitting_meV": 0, "conduction_spin_splitting_coefficient_α_eV_Å": 0}, "structure": {"cell": {"a": 6.194, "b": 4.473, "c": 7.765, "beta": 90.16}, "sites": [["Sr", "1a", 0, 0, 0], ["Pb", "1f", 0, 0.5, 0.5], ["Br", "2m", 0.2603, 0, 0.3338], ["Br", "2n", 0.2589, 0.5, 0.8328]], "relaxed_in": "r²SCAN+rVV10", "starting_structure": "a calculated one from the Alexandria database"}, "ground_state": {"method": "r²SCAN+rVV10", "program": "dft", "energy_above_hull_meV_per_atom": 50, "magnetic_order": "none"}, "notes_on_the_results": {"notes": ["Without the coupling, neither edge is a threefold level that lies clear of the other bands, so no split-off energy is given."]}, "run_times": {"this_property": ["r²SCAN single point, 2 runs (6 atoms): 11 s (168 k-points) and 18 s (48 k-points) on 4 vCPUs (Intel Xeon).", "r²SCAN single point with band energies, 2 runs (6 atoms, 48 k-points): 27 s (bands at 36 k-points) and 28 s (bands at 98 k-points) on 4 vCPUs (Intel Xeon).", "r²SCAN+SOC single point with band energies (6 atoms, 48 k-points, with a search for the band edges over many further k-points): 12 s on 16 vCPUs (Intel Xeon).", "Together these used 8.8 vCPU-minutes."]}}